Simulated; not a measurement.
{"formula": "ZrTi4N2", "space_group": "R-3m", "property": "electric field gradients and quadrupole couplings", "method": {"name": "r²SCAN", "program": "dft", "known_error": "In our tests on 74 crystals, none a known magnet or with a U, 83 quadrupole couplings lay typically 10% from the measured ones, but small ones can be far off, and in four salts with nearly degenerate d orbitals Fe's Mössbauer splittings were mostly 1.6 to 3 times too large."}, "notes": ["The gradients are for atoms at rest. Vzz is the tensor's principal value of largest size. A coupling is the size of eQVzz/h, for the isotope's tabulated quadrupole moment Q (Stone, IAEA, INDC(NDS)-0833, 2021). A site's number counts its element's sites in the structure's order.", "The gradients are those of the magnetic state, whose order, uneven filling of the orbitals or slight distortion can give a site a gradient or an asymmetry that the structure's symmetry forbids. Where it makes a site's atoms differ, the largest is given. An NQR line leaves out the hyperfine field of that order, which would split it."], "caution": "Some of these results are doubtful; see the notes after them.", "structure": {"cell": {"a": 3.007, "c": 37.356}, "sites": [["Zr", "3a", 0, 0, 0], ["Ti", "6c", 0, 0, 0.1334], ["Ti", "6c", 0, 0, 0.4053], ["N", "6c", 0, 0, 0.2312]], "relaxed_in": "r²SCAN", "starting_structure": "a calculated one from the Alexandria database"}, "values": {"sites": {"Zr": {"Vzz_1e21_V_per_m2": -13.0, "asymmetry": 0.0, "isotope": "91Zr", "quadrupole_coupling_size_MHz": 55.5, "highest_NQR_line_MHz": 16.7}, "Ti1": {"Vzz_1e21_V_per_m2": -1.27, "asymmetry": 0.0, "isotope": "49Ti", "quadrupole_coupling_size_MHz": 7.56, "highest_NQR_line_MHz": 1.62}, "Ti2": {"Vzz_1e21_V_per_m2": 1.04, "asymmetry": 0.0, "isotope": "49Ti", "quadrupole_coupling_size_MHz": 6.24, "highest_NQR_line_MHz": 1.34}, "N": {"Vzz_1e21_V_per_m2": 0.1, "asymmetry": 0.0, "Vzz_axis": "along c", "isotope": "14N", "quadrupole_coupling_size_MHz": 0.048, "highest_NQR_line_MHz": 0.036}}}, "ground_state": {"method": "r²SCAN", "program": "dft", "energy_above_hull_meV_per_atom": 102, "magnetic_order": "antiferromagnetic", "kind_of_order_is_decided_in_this_method": false}, "notes_on_the_results": {"notes": ["By Löwdin's projections, N's p orbital along the axis of Vzz holds 1.42 electrons, and the two across it 1.42 each on average. These counts move charge from anions to cations, so they compare only between sites with like neighbours, and to about 0.03 electron. In our tests an imbalance of under 0.2 electron followed the gradient poorly.", "At Zr, Ti1 and Ti2, a coarser mesh of k-points may change the gradient by up to a quarter, or by 0.04 × 10²¹ V/m² where it is small.", "The remaining notes are on the crystal's structure and ground state.", "The magnetic order is undecided, since the lowest states are too close to rank with confidence. DFT often gives a metal weak moments that the real one lacks, so this one's may not be real."]}, "run_times": {"this_property": ["r²SCAN single point with electric field gradients, 2 runs (14 atoms, spin-polarised): 26 s (512 k-points) and 75 s (968 k-points) on 16 vCPUs (AMD EPYC).", "r²SCAN single point (14 atoms, 512 k-points, spin-polarised): 29 s on 16 vCPUs (AMD EPYC).", "Together these used 35 vCPU-minutes."]}}